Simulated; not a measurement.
{"formula": "BaGeO3", "space_group": "P-62m", "property": "spin–orbit splittings at the band edges", "method": {"name": "r²SCAN with spin–orbit coupling", "program": "dft", "known_error": "In our tests on 11 semiconductors with no atom heavier than tellurium, r²SCAN's split-off energies were typically 5% under the measured ones (in Carrier and Wei, arXiv:cond-mat/0403409), while its gaps are usually too narrow, and its spin splittings have had only one test against measurement (Sakano et al., arXiv:1205.3005)."}, "notes": ["The bands, and so the gap, were made self-consistent with spin–orbit coupling, with no atom moved.", "The remaining notes are on the crystal's structure and ground state.", "The gap in r²SCAN is typically 20 to 30% too narrow, by our tests."], "caution": "The crystal's structure or ground state is in some doubt; see the notes after the results.", "values": {"r²SCAN_gap_without_the_coupling_eV": 3.93, "r²SCAN_gap_with_the_coupling_eV": 3.92, "valence_top_at": "Γ", "conduction_bottom_at": "Γ", "valence_spin_splitting_meV": 0, "valence_spin_splitting_coefficient_α_eV_Å": "under 0.05", "conduction_spin_splitting_meV": 0, "conduction_spin_splitting_coefficient_α_eV_Å": "under 0.05"}, "structure": {"cell": {"a": 7.327, "c": 5.81}, "sites": [["Ba", "3f", 0.3365, 0, 0], ["Ge", "3g", 0.7412, 0, 0.5], ["O", "3g", 0.229, 0, 0.5], ["O", "6i", 0.6428, 0, 0.2316]], "relaxed_in": "r²SCAN", "starting_structure": "a calculated one from the Alexandria database"}, "ground_state": {"method": "r²SCAN", "program": "dft", "energy_above_hull_meV_per_atom": 77, "magnetic_order": "none"}, "notes_on_the_results": {"notes": ["Without the coupling, neither edge is a threefold level that lies clear of the other bands, so no split-off energy is given.", "Spins at the valence edge: the band's two branches lie within 1 meV of each other. Near Γ they have no splitting that is linear in k, or one with a coefficient under 0.05 eV Å.", "Spins at the conduction edge: the band's two branches lie within 1 meV of each other. Near Γ they have no splitting that is linear in k, or one with a coefficient under 0.05 eV Å.", "The remaining notes are on the crystal's structure and ground state.", "The crystal lies 77 meV per atom above another structure of this formula, one from OQMD in space group C2/c.", "Another structure of this formula, one from the Materials Project in space group P2_12_12_1, lies 62 meV per atom below the crystal."]}, "run_times": {"this_property": ["r²SCAN+SOC single point with band energies (15 atoms, 4×4×4 k-mesh, with a search for the band edges over many further k-points): 33 s on 16 vCPUs (AMD EPYC)."]}}